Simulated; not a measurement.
{"formula": "AgIn(SO4)2", "space_group": "C2/m", "property": "point defect", "of": {"defect": "interstitial O"}, "method": {"name": "HSE06 supercell at one k-point, with the atoms held where r²SCAN left them after a search in PBEsol, and corrected for its size", "program": "VASP 6.6.1, with our DFT code for the band gap and the permittivities, and pydefect 0.10.1 for the correction"}, "notes": ["Charges from 0 to −2 were calculated, in a supercell of 96 atoms whose images lie 11.1 Å apart. There, at one mean-value k-point, away from Γ, VASP relaxed nine defect structures with PBEsol, and then, with r²SCAN, the best at each charge that the defect held. A relaxation stops, often at its first step in the second functional, once it is predicted to gain under 4 meV more in the first or 8 meV in the second, and that gain is counted. One that runs out of steps may have up to 50 meV left. The size correction (after Kumagai and Oba) uses a static permittivity of 5.7 to 12.8 by axis.", "Each charge's spin was chosen at a k-point that splits degenerate levels, and in PBEsol unless another came close there, so a higher one may be the true one. Only its likeliest places were calculated, so a lower one may have been missed. Only the nearest neighbours are listed, so longer bonds may be left out.", "The remaining notes are on the crystal's structure and ground state.", "r²SCAN puts Cu's and Ag's filled d levels too high, so such a compound's gap is typically 0.8 to 1.5 eV too narrow, and can close."], "caution": "Some of these results are doubtful; see the notes after them.", "values": {"host_band_gap_eV": 4.31, "stable_charges": [0, -1, -2], "further_charges_may_be_stable": true, "transition_levels": [{"charges": "0/-1", "above_valence_band_eV": 1.39, "below_conduction_band_eV": 2.92}, {"charges": "-1/-2", "above_valence_band_eV": 3.53, "below_conduction_band_eV": 0.78}]}, "structure": {"cell": {"a": 8.226, "b": 5.336, "c": 7.407, "beta": 89.82}, "sites": [["Ag", "2a", 0, 0, 0], ["In", "2c", 0, 0, 0.5], ["S", "4i", 0.359, 0, 0.2761], ["O", "4i", 0.2519, 0, 0.4375], ["O", "4i", 0.2747, 0, 0.1057], ["O", "8j", 0.0336, 0.2733, 0.711]], "relaxed_in": "r²SCAN", "starting_structure": "a calculated one, made by putting other elements into a structure from the Materials Project or the Crystallography Open Database and relaxing it with the learned potential PET-OMat"}, "ground_state": {"method": "r²SCAN", "program": "our DFT code", "energy_above_hull_meV_per_atom": 4, "magnetic_order": "none"}, "notes_on_the_results": {"notes": ["VASP then ran HSE06 on three of the defect's structures and on the perfect cell, with the atoms held. Those are the states that were stable in r²SCAN or might become so, and the hybrid hasn't tested any other charge. The valence-band top is the perfect cell's highest level, moved by r²SCAN's step from its k-point to the true top, and the gap of 4.3 eV is HSE06's by our DFT code.", "As the Fermi level rises through the gap, the defect's charge goes from 0 to −1, then −2. (0/−1) lies 1.39 eV above the valence-band top and 2.92 eV below the conduction-band bottom. (−1/−2) lies 3.53 eV above the valence-band top and 0.78 eV below the conduction-band bottom. No positive state was found to be stable in the gap.", "Counting from the valence-band top, the study from r²SCAN's energies, in the same gap, has (0/−1) at 1.64 eV; (−1/−2) at 3.41 eV.", "At a charge of −2, it has 2 In at 1.98 Å, and 8 O atoms have moved 0.6 to 0.9 Å away from it. At a charge of −1, with one unpaired electron and 85% of the atoms' spin on one O, it has 1 In at 2.05 Å, 1 Ag at 2.17 Å and 1 O at 2.37 Å, and 3 O atoms have moved 0.6 to 0.8 Å off their sites. At a charge of 0, with two unpaired electrons and 82% of the atoms' spin on one O and one Ag, it has 1 Ag at 2.04 Å, 1 In at 2.16 Å and 1 O at 2.17 Å, and 2 O atoms have moved 0.6 to 0.7 Å away from it.", "No run was made at a positive charge, since the search stops where PBEsol shows no level of the defect's own for more holes, so such a state isn't ruled out.", "HSE06 often makes so wide a gap too narrow, by a few tenths of an eV or, in the widest, by over 2 eV, so levels may lie further from one edge or both than is given, and one just inside the true gap may be missed."], "on_the_method": {"known_error": "This sort of defect wasn't checked systematically, but donors' levels deeper than 0.1 eV were 0.3 eV from measured ones on average, and anion vacancies' 0.5 eV."}}, "run_times": {"this_property": ["Our DFT code, r²SCAN single point (12 atoms, 63 k-points): 12 s on 4 vCPUs (Intel Xeon).", "Our DFT code, HSE06 single point with band energies (12 atoms, 63 k-points, bands at 2 k-points): 64 s on 16 vCPUs (Intel Xeon).", "Our DFT code, r²SCAN single point with band energies (12 atoms, 147 k-points, bands at 4 k-points): 20 s on 4 vCPUs (Intel Xeon).", "Our DFT code, r²SCAN DFPT Γ-point phonons, permittivity and Born charges with their ground state (12 atoms, 63 k-points, further k-points of its own for the field's response): 27 s on 16 vCPUs (AMD EPYC).", "pydefect, finite-size charge corrections, 8 runs: 2 to 4 s each on 4 vCPUs (AMD EPYC), summing to 21 s.", "Its runs, timed or not, include those on the perfect crystal, and the semilocal search for the defect's structures."]}}